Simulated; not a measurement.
{"fragment": "H2O", "formula": "H2O", "covered_by": "CH2CHCHCH2*, 2 in the cell, or 1.8 a nm²", "face": "Mo(110)", "about": "Part of a network of reactions for the thermal atomic layer deposition of Mo on itself. The slab was cut from the crystal at rev-vdW-DF2's lattice (a = 3.149 Å), and is 6.7 Å thick, with its lowest 50% of atoms held. In rev-vdW-DF2's tests of this slab with Cl, CO and an adatom, a finer k-mesh than the energies' moved an energy of adsorption by up to 0.03 eV (1.5%), a wider cell (where the site was the same) by 0.02 eV (0.8%), and more held layers by 0.02 eV (0.9%), where the percentages are of those energies' mean size. ", "method": "Plane-wave PAW DFT in our DFT code. rev-vdW-DF2 made the structures and vibrations, from starts that learned potentials proposed, and r²SCAN+rVV10, optB88-vdW and RPBE are single points on those structures. optB88-vdW is close kin to rev-vdW-DF2, so their agreement shows little. RPBE has no dispersion, so it binds large fragments too weakly, to the slab and to each other. A star marks what is adsorbed. Energies are electronic, with no zero-point energy unless they say so. PET-MAD ran with D3 dispersion. The slab is Mo64, with its lowest 32 atoms held, in a cell of 1.12 nm² by 22.5 Å, with a dipole correction. Its k-mesh is 2×2 shifted for structures and 3×3 for energies, which are extrapolated from a Gaussian smearing of 0.2 eV. Each energy had a search for lower electronic states. rev-vdW-DF2's also tested for a magnet, and the other methods have spin only where it found one. In a bond or a structure the slab's atoms are marked (s) and the layer's (l), and z is from the slab's highest atom under the layer alone. Atoms count as bonded within 1.22 times the sum of their covalent radii plus 0.1 Å, and hollows of different stacking aren't told apart. Wavenumbers are with the slab held still, so by the reduced mass the stretch of a bond to one of its atoms is too low, by up to about half where that atom is much the lighter. The layer is held still too, so the stretch of a heavy atom's bond to one of its light atoms can be several times too low. The layer's copies are spectators, and whatever the equation names is added to them. Every structure has that same count, which stay whole on the slab but are arranged anew, and its energy is taken against the layer alone, as its own search arranged it, which needn't be the lowest way. What is added can squeeze the spectators into the rest of a small cell, which can cost more than on a wide face at this coverage. Only a metal atom that is added, bare or in a complex, may bond to spectators, and not if one of its ligands is their like. Any other bond to one counts as another species, and so as another step. Whether such a layer would form, or last at a process's temperature, isn't tested here.", "the_layer_alone_in_rev-vdW-DF2": {"copies_by_their_bonds": {"C to 2 Mo (×4); H to 1 Mo": 1, "C to 1 Mo; C to 2 Mo (×2); C to 3 Mo; H to 1 Mo (×2)": 1}}, "known_errors": ["Against 9 binding energies of H, O and small molecules on Ru, Rh and Ir, derived from measurements, the mean absolute error was 0.33 eV (29% of the mean size) in rev-vdW-DF2, 0.49 (43%) in r²SCAN+rVV10, 0.33 (29%) in optB88-vdW and 0.29 (25%) in RPBE. In rev-vdW-DF2, all of them were too strong. RPBE's error is mostly that of NH₃ and two alkanes, which it binds too weakly or not at all. In rev-vdW-DF2, 7 differences between them of over 0.2 eV (0.61 on average) were 25% off, and 100% had the right sign. So rev-vdW-DF2 missed our pass mark (0.2 eV and 25%, with differences under 50% off and 85% right in sign). Trends between faces are barely tested. No measured case had a halogen, a precursor or a large ligand, or was on Mo or a compound.", "That check is of clean faces. Among spectators only two values were checked, water's binding among O on Ru and CO's barrier to burning among O on Rh (with 0.44 of a layer, against the measured 0.5), and the mean absolute error was 0.18 eV (20% of the mean size) in rev-vdW-DF2, 0.33 (37%) in r²SCAN+rVV10, 0.18 (21%) in optB88-vdW and 0.27 (30%) in RPBE. These are too few for a pass.", "A lower arrangement may exist. A fragment that is no step's reactant has seldom had such a start.", "Of 161 random states and tops on covered faces, a search twice as long from another seed found one lower by over 0.1 eV for 29 (18%), by 1.12 eV at most, and only a higher one for 25. It found one for 1 of the 2 that had none.", "In 14 random cases with no spin in the narrower cells, VASP's r²SCAN+rVV10 gave the saddles' heights over their two ends within 0.008 eV of this program's on average (1.0% of their mean size), and 0.04 eV at worst."], "search": "The learned potential PET-MAD relaxed 72 starts, and then 32 changes to the lowest. Another learned potential relaxed the lowest again. DFT relaxed 5 of the proposed structures.", "reaction": "H2O(g) → H2O*", "its_energy_eV": {"covered": {"rev-vdW-DF2": -0.6, "r²SCAN+rVV10": -0.73, "optB88-vdW": -0.59, "RPBE": -0.16, "range": "0.57 eV, 110% of their mean size (0.14 eV without RPBE)", "signs": "agree"}, "clean": {"rev-vdW-DF2": -0.68, "r²SCAN+rVV10": -0.79, "optB88-vdW": -0.69, "RPBE": -0.29}}, "rise_from_the_clean_face_eV": {"rev-vdW-DF2": 0.08, "r²SCAN+rVV10": 0.07, "optB88-vdW": 0.09, "RPBE": 0.13, "range": "0.06 eV, of values near zero (0.02 eV without RPBE)", "signs": "agree"}, "in_rev-vdW-DF2": {"bonded": "O to 1 Mo", "bonded_on_the_clean_face": "O to 1 Mo", "bonds_to_the_slab_Å": {"O1–Mo(s)": [2.35]}, "own_bonds_Å": {"O1–H2": 0.98, "O1–H3": 0.99}, "bader_charge_e": -0.06, "bader_charges_e": {"O1": -1.15, "H2": 0.55, "H3": 0.55}, "work_function_eV": {"the_layer_alone": 3.87, "with_it": 3.64}, "wavenumbers_cm-1": "95 100 182 230 443 500 1507 3407 3535", "to_the_nearest_spectators_Å": ["O1–H(l) 3.03", "O1–H(l) 3.32"], "structure_Å": "O1 0.00 0.00 2.31; H2 0.95 -0.13 2.50; H3 -0.42 -0.89 2.39; Mo(s) 0.07 -0.01 -0.05; H(l) -0.41 2.97 1.90; H(l) -3.29 0.38 2.12"}, "run_times": ["a search for a fragment's layers with the learned potential PET-MAD (114 atoms): 840 s on 16 vCPUs (AMD EPYC).", "anneals by molecular dynamics, and relaxations with a learned potential, and not DFT (84 atoms): 120 s on one shared H100.", "relaxations with a learned potential, and not DFT, 2 runs (84 to 87 atoms): 2 s each on one shared H100.", "rev-vdW-DF2 relaxation of a slab in our DFT code, 9 runs (84 to 87 atoms): 75 to 244 s each on 16 vCPUs (AMD EPYC, Intel Xeon).", "rev-vdW-DF2 single point on a slab in our DFT code, with a search for lower electronic states, 4 runs (84 to 87 atoms): 33 to 600 s each on 16 vCPUs (AMD EPYC).", "a search for a fragment's poses with the learned potential PET-MAD (67 atoms): 46 s on 16 vCPUs (AMD EPYC).", "a search for a fragment's poses among spectators with the learned potential PET-MAD (87 atoms): 260 s on 16 vCPUs (AMD EPYC).", "r²SCAN+rVV10 single point on a slab in our DFT code, with a search for lower electronic states, 2 runs (84 to 87 atoms): 152 to 206 s each on 16 vCPUs (AMD EPYC).", "optB88-vdW single point on a slab in our DFT code, with a search for lower electronic states, 2 runs (84 to 87 atoms): 56 to 70 s each on 16 vCPUs (AMD EPYC).", "RPBE single point on a slab in our DFT code, with a search for lower electronic states, 2 runs (84 to 87 atoms): 57 to 63 s each on 16 vCPUs (AMD EPYC).", "rev-vdW-DF2 force constants of an adsorbate by finite differences in our DFT code (87 atoms): 591 s on 16 vCPUs (Intel Xeon)."]}